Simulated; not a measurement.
{"reaction": "[Sb(OH)₄]⁻ + HF ⇌ [SbF(OH)₃]⁻ + H₂O", "what": "Exchange of hydroxide, oxide or water for HF, to give Sb(III) with 1 × fluoride, at a net charge of −1", "ligand": {"name": "fluoride", "as_a_neutral_molecule": "HF", "SMILES_without_its_movable_protons,_and_with_its_donors_numbered": "[F-:1]"}, "about": "An equilibrium in water at 25 °C and infinite dilution, of the sort that decides what wet etches, cleans and polishes dissolve and keep in solution. A complex here has one central atom, and is given in its lowest form found, with whatever number of bound waters that has. Ions and ligands are crossed to fill series, so many of these species would really precipitate, polymerise or react further, or form too slowly to be seen, and none of that is considered.", "series": ["Exchange of hydroxide, oxide or water for HF, to give M(III) with 1 × fluoride, at a net charge of −1", "Exchange of hydroxide, oxide or water for L, with a charge of 0, to give Sb(III) with 1 × L, at a net charge of −1", "Exchange of hydroxide, oxide or water for HF, to give Sb(III) with n × fluoride, at a net charge of −1", "Exchange of hydroxide, oxide or water for HF, to give Sb(III) with 1 × fluoride, at a net charge of q"], "method": {"solvent": "There are two models of the water, both inside a continuum. The fuller one gives each solute 12 explicit outer waters, beyond any that are bound to its centre. The other has no outer waters. The continuum has no hydrogen bonds, and hydrates small or highly charged ions too weakly, so without outer waters a reaction that neutralises charge is often too favourable by many powers of ten.", "structures": "The learned potential OrbMol-v2, with a cheap continuum and corrections from DFT, searched the number of bound waters, the donors, the protons' places, the shape and the conformation. The lowest forms were then relaxed in B3LYP-D4 by PySCF, in C-PCM water with SMD's radii, with def2-SVP on H to F, def2-TZVP on heavier atoms (less the main groups' f functions), and diffuse functions on N, chalcogens and halogens. They were ranked by their free energy in ωB97M-V, the main method, less 8 kJ/mol for each bound water, which is our estimate of its gain from outer waters. The lowest was given outer waters, as were any close second and any likely form with one or two more bound waters, which may last only among outer ones. The lowest of those was then taken, by that method and the potential's vibrations, or by DFT's own where those were in doubt. It's used in every method. The model with no outer waters uses the form from which that cluster was begun, which needn't be its own lowest. Except under its clusters, a species is described below as it is with no outer waters.", "outer_waters": "The learned potential searched about 250 arrangements of the outer waters on that form, and B3LYP-D4 relaxed the whole of the likeliest cluster in which the solute keeps its protons and ligands. Its vibrations are from one-sided differences of DFT's forces, less the potential's estimate of their anharmonic error. A solute X has the chemical potential of X(H₂O)₁₂, less that of (H₂O)₁₂ at a twelfth of the liquid's concentration. One minimum so stands for the liquid's many arrangements. Bound waters may come off as it relaxes, which leaves more than 12 outer ones, and those further ones are subtracted at water's own chemical potential. The solute's conformation isn't searched again among the waters, so it may keep an inner hydrogen bond that they would really open. A free ligand, or an ion with only water's ligands, usually has the mean of two or three independent searches. Any CCSD(T) value with outer waters is ωB97M-V's, plus what CCSD(T) changes in the reaction without them, in which each proton is for this counted as H₃O⁺ less H₂O. There is none if a species has another form among the waters.", "free_energies": "All methods share the terms for nuclear motion: a rigid rotor with B3LYP-D4's unscaled harmonic vibrations, from differences of its forces, with Grimme's free-rotor entropy for modes under about 100 cm⁻¹. Small imaginary wavenumbers, which waters' nearly free turns often give, count as real. The terms include the spin's multiplicity and the symmetry number, which for a complex and its clusters is that of its donors on the nearest ideal polyhedron, halved if it's chiral and its ligand isn't. A linear complex has the whole molecule's, if that is larger. Other forms, conformers and orbital degeneracy aren't counted. Solutes are at 1 mol/L, and water is the pure liquid.", "energies": "Final energies are single points by PySCF, in the def2-TZVPD basis with density fitting, in SMD's continuum of water at 25 °C, with SMD18's radii for Br and I and at least 2 Å for each metal. Elements past Kr have def2's scalar-relativistic core potentials, and there is no other relativity, no spin–orbit coupling and no counterpoise correction. The second continuum is C-PCM, with 1.2 times the van der Waals radii (1.32 Å for H, and at least 2.4 Å for metals) and no surface tensions. The values in a vacuum are on the same structures. There most ions with two or more negative charges don't bind their last electrons, which only the basis holds in. CCSD(T) is a composite estimate of its basis limit in a vacuum, with ωB97M-V's solvation energy added: Hartree–Fock in quadruple zeta, MP2's correlation extrapolated from triple and quadruple zeta (both by PySCF), and Psi4's DLPNO-CCSD(T) less its local MP2 in triple zeta, with its normal cut-offs, but for a tight one on pairs and looser ones on triples. The bases are jun-cc-pV(n+d)Z for H, B to F and Al to Cl, cc-pwCVnZ for the d block, and aug-cc-pwCVnZ less its highest diffuse shell for the heavier p block, with core potentials from Cu on. The d block's outer cores and the heavier p block's d shells are correlated, and other cores are frozen. On 14 small reactions of ours, the local approximation was 0.014 eV (0.6% of their mean size) from canonical CCSD(T) on average, and at most 0.04 eV (3%), and bound every complex a little too weakly.", "water": "With outer waters, a water molecule's chemical potential is the step from (H₂O)₁₂ to (H₂O)₁₃, by the means of about 16 searches of each. Without them, it's that of one molecule in the continuum, at 55.34 mol/L.", "properties": "Charges, spins and Wiberg's bond orders are of ωB97M-V's orbitals in SMD, in intrinsic atomic orbitals that are built on the free atoms' Hartree–Fock orbitals. The frontier levels are that calculation's too, where the lowest empty one is often a diffuse state, and the dipole is about the centre of mass.", "tests": "Of 464 species that were searched again with twice the starts, 13 came out over 14 kJ/mol lower with outer waters, which is 2.5 powers of ten in a constant, and 13 as much higher. The largest fall was 25 kJ/mol. Of 925 searches of outer waters on ions that had several, 1 ended over 25 kJ/mol above their middle one, or the lower of two. Such a stray is left out, but wouldn't be noticed in a complex with a ligand, which nearly always has only one. In 189 reactions with no outer waters, ωB97M-V/def2-QZVPPD was 2.9 kJ/mol from the main method on average (4.2% of their free energies' mean size). In 189 reactions with no outer waters, ωB97M-V by Psi4 was 0.9 kJ/mol from the main method on average (1.3% of their free energies' mean size).", "runs": "The runs below include those on rival forms, whose warnings needn't apply to the forms that are used."}, "results": [{"model": "with 12 outer waters", "equation": "[Sb(OH)₄]⁻ + HF ⇌ [SbF(OH)₃]⁻ + H₂O", "known_error": "We found too few measured constants of this sort to check it. As a rough guide, this is the check of our binding constants. Against 553 binding constants that were measured, or follow from measured constants, ωB97M-V's values with 12 outer waters were 2.5 powers of ten off on average (50% of their mean size), with a mean error of +1.8.", "scatter": "Independent searches of one solute's outer waters scatter by about 6 kJ/mol, which here is a standard deviation of about 1.3 in the value.", "log₁₀ K of exchange": {"ωB97M-V": 9.6, "PBE0-D3(BJ)": 8.3, "r²SCAN-D4": 7.6, "CCSD(T)": 8.7}, "agreement": "The 4 methods agree in sign, and span 2.0, or 21% of ωB97M-V's value. They share the structures and the model of the water, whose errors aren't in that spread."}, {"model": "with no outer waters", "equation": "[Sb(OH)₄]⁻ + HF ⇌ [SbF(OH)₃]⁻ + H₂O", "known_error": "We found too few measured constants of this sort to check it. As a rough guide, this is the check of our binding constants. Against 553 binding constants that were measured, or follow from measured constants, ωB97M-V's values with no outer waters were 9.3 powers of ten off on average (185% of their mean size), with a mean error of +9.3.", "log₁₀ K of exchange": {"ωB97M-V": 12.1, "PBE0-D3(BJ)": 11.7, "r²SCAN-D4": 12.0, "LC-ωPBE-D3(BJ)": 12.7, "CCSD(T)": 11.1}, "agreement": "The 5 methods agree in sign, and span 1.6, or 13% of ωB97M-V's value. They share the structures and the model of the water, whose errors aren't in that spread.", "in_another_continuum": {"ωB97M-V in C-PCM": 12.6}}], "free_energy's_parts_kJ_per_mol": {"ωB97M-V energy in a vacuum": -86.4, "ωB97M-V SMD solvation": 6.5, "B3LYP-D4 nuclear motion, with spin and symmetry": 11.0, "total with no outer waters": -68.9, "ωB97M-V change to the model with outer waters": 14.0, "total with 12 outer waters": -54.9}, "species": [{"species": "[Sb(OH)₄]⁻", "spin": "singlet", "coordination_number": 4, "shape": "seesaw", "bonds_to_the_centre": [{"donor": "OH", "B3LYP-D4_lengths_Å": [2.046, 2.047, 2.145, 2.206], "ωB97M-V_bond_orders": [0.63, 0.63, 0.52, 0.46]}], "ωB97M-V_charges_e": {"Sb": 1.53, "OH, on average": -0.63}, "most_positive_proton": {"on": "O", "ωB97M-V_charge_e": 0.38, "B3LYP-D4_bond_length_Å": 0.971}, "ωB97M-V_levels_eV": {"highest filled": -8.727, "lowest empty": 1.057}, "ωB97M-V_dipole_D": 5.67, "ωB97M-V_SMD_solvation_energy_kJ_per_mol": -292.5, "CCSD_T1_diagnostic": 0.0166, "B3LYP-D4_zero_point_energy_kJ_per_mol": 130.6, "symmetry_number": 2, "searched": {"relaxations by the learned potential": 264, "constitutions ranked by DFT": 8, "forms that DFT began to relax": 7}, "other_forms": [{"form": "[SbO(OH)₂]⁻", "spin": "singlet", "shape": "trigonal pyramidal", "donors": {"OH": 2, "O": 1}, "free_energy_above_it_with_no_outer_waters_kJ_per_mol": {"ωB97M-V": 14.5, "PBE0-D3(BJ)": 12.0, "r²SCAN-D4": 15.4, "LC-ωPBE-D3(BJ)": 11.3}}], "its_clusters_with_outer_waters": [{"hydrogen_bonds_given_to_the_outer_waters": 3, "hydrogen_bonds_taken_from_them": 6, "ωB97M-V_charge_on_them_e": -0.43, "B3LYP-D4_bonds_to_the_centre_Å": {"OH": [2.039, 2.039, 2.157, 2.272]}, "ωB97M-V_chemical_potential_less_that_with_no_outer_waters_kJ_per_mol": -0.2}, {"hydrogen_bonds_given_to_the_outer_waters": 4, "hydrogen_bonds_taken_from_them": 6, "ωB97M-V_charge_on_them_e": -0.41, "B3LYP-D4_bonds_to_the_centre_Å": {"OH": [2.044, 2.045, 2.158, 2.257]}, "ωB97M-V_chemical_potential_less_that_with_no_outer_waters_kJ_per_mol": 1.3}, {"hydrogen_bonds_given_to_the_outer_waters": 4, "hydrogen_bonds_taken_from_them": 8, "ωB97M-V_charge_on_them_e": -0.54, "B3LYP-D4_bonds_to_the_centre_Å": {"OH": [2.044, 2.053, 2.189, 2.212]}, "ωB97M-V_chemical_potential_less_that_with_no_outer_waters_kJ_per_mol": -2.4}]}, {"species": "HF", "spin": "singlet", "most_positive_proton": {"on": "F", "ωB97M-V_charge_e": 0.511, "B3LYP-D4_bond_length_Å": 0.936}, "ωB97M-V_most_negative_donor's_charge_e": -0.51, "ωB97M-V_levels_eV": {"highest filled": -14.327, "lowest empty": 2.126}, "ωB97M-V_dipole_D": 2.17, "ωB97M-V_SMD_solvation_energy_kJ_per_mol": -17.9, "CCSD_T1_diagnostic": 0.01, "B3LYP-D4_zero_point_energy_kJ_per_mol": 23.4, "symmetry_number": 1, "searched": {"relaxations by the learned potential": 88, "constitutions ranked by DFT": 1, "forms that DFT began to relax": 1}, "its_clusters_with_outer_waters": [{"hydrogen_bonds_given_to_the_outer_waters": 1, "hydrogen_bonds_taken_from_them": 2, "ωB97M-V_charge_on_them_e": 0.17, "ωB97M-V_chemical_potential_less_that_with_no_outer_waters_kJ_per_mol": -12.1}, {"hydrogen_bonds_given_to_the_outer_waters": 1, "hydrogen_bonds_taken_from_them": 1, "ωB97M-V_charge_on_them_e": 0.16, "ωB97M-V_chemical_potential_less_that_with_no_outer_waters_kJ_per_mol": -9.1}, {"hydrogen_bonds_given_to_the_outer_waters": 1, "hydrogen_bonds_taken_from_them": 2, "ωB97M-V_charge_on_them_e": 0.17, "ωB97M-V_chemical_potential_less_that_with_no_outer_waters_kJ_per_mol": -8.6}]}, {"species": "[SbF(OH)₃]⁻", "spin": "singlet", "coordination_number": 4, "shape": "seesaw", "opposite_each_other": ["F and OH"], "bonds_to_the_centre": [{"donor": "F", "B3LYP-D4_lengths_Å": [2.207], "ωB97M-V_bond_orders": [0.33]}, {"donor": "OH", "B3LYP-D4_lengths_Å": [2.041, 2.041, 2.099], "ωB97M-V_bond_orders": [0.64, 0.64, 0.57]}], "ωB97M-V_charges_e": {"Sb": 1.58, "F": -0.77, "OH, on average": -0.6}, "most_positive_proton": {"on": "O", "ωB97M-V_charge_e": 0.383, "B3LYP-D4_bond_length_Å": 0.972}, "ωB97M-V_levels_eV": {"highest filled": -9.181, "lowest empty": 1.081}, "ωB97M-V_dipole_D": 2.75, "ωB97M-V_SMD_solvation_energy_kJ_per_mol": -273.1, "CCSD_T1_diagnostic": 0.0163, "B3LYP-D4_zero_point_energy_kJ_per_mol": 103.3, "symmetry_number": 1, "searched": {"relaxations by the learned potential": 264, "constitutions ranked by DFT": 7, "forms that DFT began to relax": 8}, "B3LYP-D4_harmonic_wavenumbers_cm⁻¹": "124 130 189 194 223 239 292 311 335 427 489 527 768 852 870 3765 3766 3770", "B3LYP-D4_atoms_Å": "Sb 0.000 0.000 0.000; F -0.169 -0.687 -2.091; O -1.728 0.959 -0.507; O 1.268 1.337 -0.877; O 0.045 1.294 1.652; H -1.978 0.656 -1.396; H 1.361 1.081 -1.810; H -0.108 2.221 1.405", "its_clusters_with_outer_waters": [{"hydrogen_bonds_given_to_the_outer_waters": 3, "hydrogen_bonds_taken_from_them": 6, "ωB97M-V_charge_on_them_e": -0.36, "B3LYP-D4_bonds_to_the_centre_Å": {"F": [2.368], "OH": [2.028, 2.033, 2.075]}, "ωB97M-V_chemical_potential_less_that_with_no_outer_waters_kJ_per_mol": -5.3}], "the_first_cluster's_B3LYP-D4_atoms_Å": "Sb 0.000 0.000 0.000; F -0.668 -0.657 -2.175; O -1.924 0.642 0.143; O 0.681 1.657 -0.950; O 0.330 1.033 1.769; H -2.493 0.263 -0.561; H 0.706 1.553 -1.926; H 0.013 1.961 1.797; O -0.446 -0.385 3.923; H -0.193 0.156 3.126; H -0.733 0.284 4.589; O -0.283 3.870 1.937; H 0.443 3.986 1.275; H -1.112 3.732 1.417; O -2.507 3.245 0.451; H -3.330 3.281 0.960; H -2.314 2.274 0.335; O -3.271 -0.557 -2.088; H -3.591 0.125 -2.698; H -2.301 -0.641 -2.281; O 3.986 3.091 1.672; H 3.587 2.409 2.266; H 4.642 2.612 1.144; O 0.794 3.269 4.416; H 1.487 2.636 4.119; H 0.342 3.517 3.577; O 2.539 1.397 3.238; H 2.595 0.601 3.812; H 1.776 1.202 2.628; O 2.133 -0.943 4.725; H 2.183 -0.840 5.688; H 1.176 -0.817 4.503; O 0.478 1.083 -3.738; H 1.285 0.705 -4.118; H 0.026 0.326 -3.282; O -0.969 1.645 5.725; H -1.849 2.044 5.652; H -0.357 2.288 5.276; O 1.783 3.889 0.123; H 2.573 3.606 0.637; H 1.439 3.062 -0.299; O -2.429 -1.908 2.768; H -1.738 -1.377 3.235; H -2.571 -2.678 3.337"}], "run_times": ["a search by a learned potential (OrbMol-v2, with a cheap continuum), with single points by B3LYP-D4 in C-PCM water in PySCF, 4 runs (2 to 9 atoms): 18 to 67 s each on 8 vCPUs (AMD EPYC).", "relaxation of the likeliest forms by B3LYP-D4 in C-PCM water, in PySCF, 6 runs (2 to 12 atoms): 16 to 134 s each on 4 vCPUs (AMD EPYC).", "a search by a learned potential (OrbMol-v2, with a cheap continuum), with single points and forces by B3LYP-D4 in C-PCM water in PySCF, 2 runs (11 to 12 atoms): 98 to 121 s each on 8 vCPUs (AMD EPYC).", "vibrations by B3LYP-D4 in C-PCM water, in PySCF, 5 runs (2 to 9 atoms): 5 to 127 s each on 4 vCPUs (AMD EPYC).", "def2-TZVPD single points in PySCF, in four functionals in SMD water, and in ωB97M-V also in C-PCM and a vacuum, 10 runs (2 to 9 atoms): 9 to 112 s each on 4 vCPUs (AMD EPYC, Intel Xeon).", "a search for forms with more bound waters by a learned potential (OrbMol-v2, with a cheap continuum), with single points by B3LYP-D4 in C-PCM water in PySCF, 2 runs (11 to 12 atoms): 26 to 28 s each on 8 vCPUs (AMD EPYC).", "a search of outer waters by a learned potential (OrbMol-v2, with a cheap continuum), 8 runs (38 to 47 atoms): 374 to 795 s each on 32 vCPUs (AMD EPYC, Intel Xeon).", "relaxation with outer waters by B3LYP-D4 in C-PCM water, in PySCF, 8 runs (38 to 47 atoms): 313 to 808 s each on 16 vCPUs (AMD EPYC, Intel Xeon).", "vibrations with outer waters by B3LYP-D4 in C-PCM water, in PySCF, 7 runs (38 to 45 atoms): 856 to 1,766 s each on 32 vCPUs (AMD EPYC).", "def2-TZVPD single points in PySCF, in three functionals in SMD water, 5 runs (44 to 47 atoms): 588 to 916 s each on 16 vCPUs (AMD EPYC, Intel Xeon).", "def2-TZVPD single points in PySCF, in three functionals in SMD water, 3 runs (38 atoms): 551 to 857 s each on 8 vCPUs (AMD EPYC, Intel Xeon)."]}